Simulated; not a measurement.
{"formula": "In2SnTe4", "space_group": "I-4", "property": "orbital make-up of the electronic states", "method": {"name": "r²SCAN+rVV10, with Löwdin's projections of the states", "program": "our DFT code", "known_error": "In our tests on 61 crystals, our DFT code and VASP agreed within 0.05 eV on a centre and 1 point on a share nine times in ten, but another choice of orbitals often changes a share by 10 to 60% of itself, and typically moves a centre by 0.1 eV, or by 0.3 for an early metal's d and 0.7 for a metal's p."}, "notes": ["Our DFT code projects the states on free atoms' orbitals, made orthogonal by Löwdin's method, and our own script averages over energy, so counts and shares are approximate.", "A shell's centre is the mean energy of the middle 80% of its filled states, over all its element's atoms, and its marks are the means around their 10% and 90% points. Its count includes its share of the bonds, so a formally empty shell has one too.", "Energies are from the valence-band top, and states are counted down to −17 eV. A shell may have gaps between its marks, so its centre is a mean and needn't be a level. Weight in a distant band can pull a mark far out, and the centre too.", "The shares of the highest filled and the lowest empty state are means over any states that are degenerate with them. Those within 0.3 eV can differ, since a flatter band nearby can outweigh that state.", "The rest of the states lies in shells that aren't named, such as most elements' outer s, or in no orbital, as between the atoms.", "These states are calculated without spin–orbit coupling, which would split In 5p, Sn 5p and Te 5p."], "caution": "The crystal's structure or ground state is in some doubt; see the notes after the results.", "values": {"filled_shells": {"In 5s": {"electrons_per_atom": 1.1, "centre_eV": -6.05, "lower_mark_eV": -11.4, "upper_mark_eV": -3.5}, "In 5p": {"electrons_per_atom": 1.8, "centre_eV": null, "lower_mark_eV": null, "upper_mark_eV": -1.2}, "Sn 5s": {"electrons_per_atom": 1.9, "centre_eV": -6.15, "lower_mark_eV": -8.3, "upper_mark_eV": -0.9}, "Sn 5p": {"electrons_per_atom": 1.8, "centre_eV": null, "lower_mark_eV": null, "upper_mark_eV": -1.2}, "Te 5s": {"electrons_per_atom": 1.8, "centre_eV": -10.89, "lower_mark_eV": -11.8, "upper_mark_eV": -6.8}, "Te 5p": {"electrons_per_atom": 4.3, "centre_eV": -2.33, "lower_mark_eV": -5.2, "upper_mark_eV": -0.7}}, "shares_within_0.3_eV_of_the_valence_band_top_percent": {"Te 5p": 77, "Sn 5s": 13, "In 5p": 3, "Sn 5p": 2, "Te 5s": 1, "In 5s": 1, "the rest": 2}, "shares_within_0.3_eV_of_the_conduction_band_bottom_percent": {"Sn 5p": 45, "Te 5p": 20, "In 5s": 16, "In 5p": 10, "Te 5s": 3, "Sn 5s": 1, "the rest": 5}, "shares_of_the_highest_filled_state_percent": {"Te 5p": 81, "Sn 5s": 15, "In 5s": 1, "In 5p": 1, "the rest": 2}, "shares_of_the_lowest_empty_state_percent": {"Sn 5p": 46, "In 5s": 19, "Te 5p": 19, "In 5p": 8, "Te 5s": 3, "the rest": 5}}, "structure": {"cell": {"a": 7.308, "c": 9.256}, "sites": [["In", "2a", 0, 0, 0], ["In", "2c", 0, 0.5, 0.25], ["Sn", "2b", 0, 0, 0.5], ["Te", "8g", 0.2224, 0.2401, 0.8422]], "relaxed_in": "r²SCAN+rVV10", "starting_structure": "a calculated one from the Open Quantum Materials Database"}, "ground_state": {"method": "r²SCAN+rVV10", "program": "our DFT code", "energy_above_hull_meV_per_atom": 94, "magnetic_order": "none"}, "notes_on_the_results": {"notes": ["Part of In 5p lies far down, among the s bands, which pull its lower mark down to −11.2 eV, and can pull its centre too, which comes out at −4.65 eV, so neither is given as a value.", "Part of Sn 5p lies far down, among the s bands, which pull its lower mark down to −8.9 eV, and can pull its centre too, which comes out at −3.11 eV, so neither is given as a value.", "The remaining notes are on the crystal's structure and ground state.", "The crystal's relaxation moved far from the starting structure.", "In r²SCAN+rVV10, a gap as narrow as this crystal's is often half the real one, or less."]}, "run_times": {"this_property": ["Our DFT code, r²SCAN+rVV10 single point with density of states (7 atoms, 6×6×6 k-mesh, 11×11×11 k-mesh for the density of states): 36 s on 16 vCPUs (AMD EPYC)."]}}